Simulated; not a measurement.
{"formula": "Bi2HfS5", "space_group": "Cmcm", "property": "refractive index and optical absorption", "method": {"name": "r²SCAN+rVV10 by independent particles, moved to HSE06's gap, without excitons, local fields, phonons or spin–orbit coupling", "program": "dft", "known_error": "In our tests on 54 crystals with direct gaps over 1.2 eV, it missed the refractive index measured below the gap by 3% on average, while Abbe numbers were about a quarter too high, and absorption near the edge was often only half the measured."}, "notes": ["If p, d or f levels of Bi form a band edge, spin–orbit coupling mixes them, which can brighten a weak or forbidden transition, though not one that parity forbids, and can shrink the spread between polarisations.", "The onsets share the error of HSE06's gap. In our tests on 56 compounds of Tl, Pb or Bi, HSE06 without spin–orbit coupling missed the measured gap by 0.5 eV on average, and was usually too wide.", "Coordinates of k are in the reciprocal axes of the conventional cell.", "The remaining notes are on the crystal's structure and ground state.", "Without spin–orbit coupling, the gap in r²SCAN+rVV10 of a compound of Pb, Bi or Po can be far wider than the real one, as it is in PbTe and Bi₂Te₃.", "With spin–orbit coupling a gap in r²SCAN+rVV10 is usually too narrow, so it needn't be nearer the real one than the gap without."], "caution": "Some of these results are doubtful; see the notes after them.", "structure": {"cell": {"a": 5.279, "b": 13.301, "c": 12.758}, "sites": [["Bi", "8f", 0, 0.1443, 0.0615], ["Hf", "4c", 0, 0.8053, 0.25], ["S", "4c", 0, 0.2737, 0.25], ["S", "8f", 0, 0.0532, 0.6231], ["S", "8f", 0, 0.3085, 0.5883]], "relaxed_in": "r²SCAN+rVV10", "starting_structure": "a calculated one from the Alexandria database"}, "values": {"refractive_index_at_long_wavelengths": 3.05, "electronic_permittivity": 9.29, "refractive_index_at_589_nm": 3.7, "refractive_index_at_589_nm_by_polarisation": {"along a": 3.81, "along b": 3.35, "along c": 3.91}, "birefringence_at_long_wavelengths": 0.201, "birefringence_at_589_nm": 0.564, "abbe_number": null, "onset_of_direct_absorption_at_1_per_μm_eV": 2.23, "onset_above_band_gap_eV": 0.12, "onset_of_direct_absorption_at_10_per_μm_eV": 2.43, "direct_absorption_at_589_nm_per_μm": 0, "efficiency_of_an_ideal_solar_cell_0.5_μm_thick_by_direct_absorption_percent": 17.2}, "ground_state": {"method": "r²SCAN+rVV10", "program": "dft", "energy_above_hull_meV_per_atom": 134, "magnetic_order": "none"}, "notes_on_the_results": {"notes": ["Every transition is moved up by 0.30 eV, which makes the least direct gap 2.13 eV, as in HSE06. That is also its band gap, to within 0.02 eV.", "The transition across r²SCAN+rVV10's least direct gap, at a point near k = (0.42, 1, 0), is forbidden or nearly so: its Kane energy 2|p|²/m is under 0.01 eV. The first transition at that point whose mean Kane energy is 1 eV or more lies 0.29 eV higher.", "Some polarisation reaches 1 per μm at 2.18 eV, and at 2.38 eV all of them do, a spread of 0.20 eV. By axis, it is first reached at 2.31 eV along a, 2.38 eV along b and 2.18 eV along c.", "Up to 9 eV, the mean ε₂, smoothed by 0.1 eV, has a peak of 17 at 3.7 eV.", "The mean index rises by 0.7741 from 656 to 486 nm, for an Abbe number of 3.5, which doesn't count, since the crystal absorbs at or near those wavelengths.", "Sunlight (AM1.5G) offers 12.2 mA/cm² above the band gap of 2.11 eV, of which a film 500 nm thick on a mirror, with no reflection at its front, absorbs 10.3. With only the radiative loss of a perfect absorber with that gap, a film's efficiency would be 17.2%.", "Spin–orbit coupling, which is left out, narrows the least direct gap by 0.58 eV, and may move the onsets by as much. The absorption at 589 nm could then be much stronger. A solar cell's efficiency could be far from this one."]}, "run_times": {"this_property": ["HSE06 single point with band energies (16 atoms, 24 k-points, bands at 8 k-points): 27 s on 16 vCPUs (AMD EPYC).", "r²SCAN+rVV10 single point with independent-particle optics (16 atoms, 48 k-points, 24-point k-mesh for the optics, 176 bands, k·p interpolation between the k-points): 2.0 min on 4 vCPUs (AMD EPYC).", "r²SCAN+rVV10 single point with independent-particle optics (16 atoms, 48 k-points, 1 k-point for the optics, 40 empty bands): 47 s on 4 vCPUs (AMD EPYC).", "Together these used 18 vCPU-minutes."]}}